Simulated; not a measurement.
{"formula": "Hf5CrRu4", "space_group": "Pmma", "property": "magnetic ground state among collinear orders", "method": {"name": "r²SCAN", "program": "dft", "known_error": "On metals of V to Ni other than oxides and halides in our tests, it told rightly whether a magnet has a net moment or is an antiferromagnet in 82 of 96, made strong magnets' net moments 14% too large on average, and gave moments to 13 of 22 that have no magnetic order. Its competing phases and elements may have used any of our builds. Put on one zero, their energies agreed within 0.13 meV per atom in nine of ten, but about one magnetic run in fifty ended in another state."}, "notes": ["The moments are spins alone, and a site's is that within a sphere whose radius is about 0.4 of its atom's shortest bond.", "A label such as Hf3 counts that element's sites, in the structure's order.", "The values with spin–orbit coupling rest on a further run, with no atom moved and the spins started along c. All the others leave it out.", "r²SCAN puts the magnetic metals Cr, Fe and Co too low in energy beside many of their compounds, so one that has been made can seem unstable, most of all where that element is among its competing phases.", "Plain r²SCAN's moments in the antiferromagnetic metals that we tested were about right where the measured ones are large, but 1 to 2 μB too high where those are about 2 μB or less. Plain r²SCAN also gives moments, small or large, to many metals that have no magnetic order."], "caution": "Some of these results are doubtful; see the notes after them.", "structure": {"cell": {"a": 4.561, "b": 16.211, "c": 4.578}, "sites": [["Hf", "2e", 0.25, 0, 0.25], ["Hf", "4k", 0.25, 0.1997, 0.2496], ["Hf", "4k", 0.25, 0.3984, 0.2497], ["Cr", "2f", 0.25, 0.5, 0.7269], ["Ru", "4k", 0.25, 0.0996, 0.7498], ["Ru", "4k", 0.25, 0.2984, 0.7487]], "relaxed_in": "r²SCAN", "starting_structure": "a calculated one from the Alexandria database"}, "values": {"magnetic_order": "antiferromagnetic", "kind_of_order_is_decided_in_this_method": true, "net_moment_μB_per_formula_unit": 0.0, "site_moments_μB": {"Hf3": [0.08, -0.08], "Cr": [2.19, -2.19]}, "with_spin_orbit": {"sizes_of_spin_moments_μB": {"Cr": 2.19}}, "without_it_on_the_same_k_points": {"sizes_of_spin_moments_μB": {"Cr": 2.19}}, "list_of_orders": [{"order": "parallel spins", "energy_meV_per_magnetic_atom": 0}, {"order": "spins opposed in none of the Cr–Cr pairs at 3.23 Å, none at 4.56 Å and all at 16.23 Å", "energy_meV_per_magnetic_atom": 0.3}, {"order": "spins opposed in 1/4 of the Cr–Cr pairs at 3.23 Å, half at 4.56 Å and all at 16.23 Å", "energy_meV_per_magnetic_atom": 17.2}, {"order": "the ground state's order (spins opposed in half of the Cr–Cr pairs at 3.23 Å, half at 4.56 Å and none at 16.23 Å)", "energy_meV_per_magnetic_atom": 20}, {"order": "spins opposed in all of the Cr–Cr pairs at 3.23 Å, none at 4.56 Å and all at 16.23 Å", "energy_meV_per_magnetic_atom": 179}]}, "ground_state": {"method": "r²SCAN", "program": "dft", "energy_above_hull_meV_per_atom": 28}, "notes_on_the_results": {"notes": ["By their coarse meshes of k-points, the list's energies can be several meV off.", "The crystal's relaxation began in space group P4/mmm with 10 atoms in the primitive cell, and didn't keep that symmetry.", "Spins are parallel out to 3.08 Å, and opposed in all of the Cr–Cr pairs at 3.38 Å and in none at 4.56 Å. The spins form (001) layers 2.1 to 2.5 Å apart, two up and two down. In the usual tetragonal axes of the undistorted crystal, they are (110) layers.", "This is the lowest state found from 13 collinear starts. The list's distances and energies, per Cr, are from rougher runs with fewer k-points, on the structure to which parallel spins first relaxed. With the two compared states relaxed and with the full k-points, this state lies 23 meV per Cr below parallel spins. The list leaves out further states, from +79 up.", "This order ends lower than in the list, after a relaxation that shifts atoms by up to 0.11 Å.", "Parallel spins gain 8.7 meV per Cr by a distortion that changes the crystal's symmetry, to which an opposed order led, and the comparison allows for that."]}}